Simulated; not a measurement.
{"formula": "PtPb", "space_group": "P6_3/mmc", "property": "relaxed structure and ground state", "method": {"name": "r²SCAN-L", "program": "VASP 6.6.1", "in_general": "The crystal is relaxed with density functional theory in VASP, a plane-wave PAW code, using r²SCAN-L, a meta-GGA functional that takes the density's Laplacian in place of the orbitals' kinetic energy, with spin. DFT starts from a learned potential's guess (PET-MAD or PET-OMat) where that lies near the starting structure, and from the starting structure too where the guess goes far. A few collinear magnetic orders are tried wherever a moment survives, and the relaxation keeps the starting symmetry unless such an order lowers it. All this is at 0 K, for perfectly ordered crystals, without zero-point energy, spin–orbit coupling, a Hubbard U or long-range dispersion forces. VASP gives the energies, forces and stresses, and our own optimiser moves the atoms and the cell, with the stress corrected for the finite cutoff. With moments it converges badly in VASP at these settings. In our tests on 16 small magnets a tenth of its runs failed, and only four crystals had a result after four or more hours on 16 CPUs. Four elements that it doesn't take here converged in it to energies that seem too low by over 0.1 eV per atom, and a compound could do the same.", "caveats": ["In our tests this functional took one or more elements, which it isn't run on, to energies that seem too low by over 0.1 eV per atom. A compound could do the same."]}, "values": {"volume_Å3_per_atom": 23.09, "density_g_per_cm3": 14.47, "formation_energy_eV_per_atom": -0.288, "band_gap_eV": 0.0, "magnetic_order": "none"}, "structure": {"cell": {"a": 4.378, "c": 5.562}, "sites": [["Pt", "2a", 0, 0, 0], ["Pb", "2c", "1/3", "2/3", 0.25]], "relaxed_in": "r²SCAN-L", "starting_structure": "a calculated one from the Materials Project", "before_relaxation": {"space_group": "P6_3/mmc", "cell": {"a": 4.327, "c": 5.525}, "sites": [["Pt", "2a", 0, 0, 0], ["Pb", "2c", "1/3", "2/3", 0.25]]}}, "notes_on_the_results": {"notes": ["Relaxed PtPb: space group P6_3/mmc, 4 atoms in the primitive cell, 23.09 Å³ per atom, 14.47 g/cm³", "Neighbours: Pt has 2 Pt at 2.78 Å and 6 Pb at 2.89 Å. Pb has 6 Pt at 2.89 Å. The shortest Pb–Pb distance is 3.76 Å.", "Formation energy: −0.288 eV per atom, from fcc Pt (space group Fm-3m) and fcc Pb (space group Fm-3m).", "Magnetism: no moments. No lower state came from starting with parallel spins.", "Band gap (r²SCAN-L): none, so it is a metal. The density of states at the Fermi level, averaged over about 0.1 eV, is 0.53 per eV per atom."]}, "run_times": {"this_calculation": ["VASP, r²SCAN-L single point, 3 runs (4 atoms, light settings): from 55 s (294 k-points) to 90 s (100 k-points, spin-polarised) on 4 vCPUs (AMD EPYC), summing to 3.8 min.", "The learned potential PET-OMat, finite-difference Hessian to precondition DFT's relaxation, 2 runs (4 atoms): 8 to 12 s each on 4 vCPUs.", "VASP, r²SCAN-L relaxation (4 atoms, 294 k-points, 3 steps): 3.4 min on 4 vCPUs (Intel Xeon).", "VASP, r²SCAN-L relaxation (4 atoms, 1,440 k-points, 3 steps): 5.5 min on 16 vCPUs (AMD EPYC).", "VASP, r²SCAN-L single point with band energies (4 atoms, 567 k-points, bands at 114 k-points): 2.0 min on 16 vCPUs (Intel Xeon).", "Together these used 2.5 vCPU-hours."]}}